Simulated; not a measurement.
{"formula": "CrO(PO4)", "space_group": "Pnma", "property": "effective masses", "method": {"name": "r²SCAN+U without spin–orbit coupling or phonons, as the bare bands' conductivity masses, averaged over each edge's carriers at 300 K", "program": "The DFT code and BoltzTraP2 26.3.1"}, "notes": ["A carrier's mass is the harmonic mean over directions.", "The distance to the next band is the least at one k-point, among the states within 0.1 eV of the edge.", "The moments are held in their order, which a real crystal may have lost at 300 K. Another order, even of nearly the same energy, can halve or double a heavy mass.", "These masses can depend strongly on the U, and with the same U two codes differed by a quarter in one of our tests. Real carriers in such a crystal may hop as small polarons, which are left out.", "Coordinates of k are in the reciprocal axes of the conventional cell.", "The remaining notes are on the crystal's structure and ground state.", "In our tests on oxides, the gap in r²SCAN with a U missed measured ones by 0.5 eV on average, and was about as often too wide as too narrow.", "r²SCAN+U can choose the wrong magnetic order, or give one to a crystal that really has none."], "caution": "Some of these results are doubtful; see the notes after them.", "structure": {"cell": {"a": 7.92, "b": 6.003, "c": 7.062}, "sites": [["Cr", "4c", 0.1891, 0.25, 0.2089], ["P", "4c", 0.3804, 0.25, 0.6081], ["O", "4c", 0.0514, 0.25, 0.9927], ["O", "4c", 0.2329, 0.25, 0.4685], ["O", "4c", 0.3688, 0.25, 0.1273], ["O", "8d", 0.1325, 0.5485, 0.2422]], "relaxed_in": "r²SCAN+U (U = 1 eV on Cr)", "starting_structure": "a calculated one from the Alexandria database"}, "values": {"electron_mass_mₑ": 12, "electron_masses_by_direction_mₑ": {"along b": 9.4, "along a": 12, "along c": 15}, "electron_density_of_states_mass_mₑ": 8.8, "effective_density_of_conduction_states_at_300_K_per_cm3": 6.6e+20, "conduction_bottom_at": "Γ", "distance_to_the_next_conduction_band_of_its_spin_eV": 0.0, "hole_mass_mₑ": 4.0, "hole_masses_by_direction_mₑ": {"along b": 1.7, "along c": 8.0, "along a": 44}, "hole_density_of_states_mass_mₑ": 5.4, "effective_density_of_valence_states_at_300_K_per_cm3": 3.1e+20, "valence_top_at": "Γ", "distance_to_the_next_valence_band_of_its_spin_eV": 0.01}, "ground_state": {"method": "r²SCAN+U", "program": "dft", "energy_above_hull_meV_per_atom": 32, "magnetic_order": "antiferromagnetic"}, "notes_on_the_results": {"notes": ["HSE06 puts the valence top at zone-boundary point k = (0.5, 0, 0), so the holes' masses may differ from these.", "The gap of these bands, 1.72 eV, is well under HSE06's, 3.20, but HSE06 can overstate the gaps of such compounds, so either may be the nearer.", "The remaining notes are on the crystal's structure and ground state.", "Another structure of this formula, one from the Materials Project in space group P4/n, lies 6 meV per atom below the crystal."], "on_the_method": {"known_error": "We have no test on magnets or on bands as narrow as its electrons' and holes', whose masses depend strongly on the functional and the U, and whose real carriers often hop as small polarons."}}, "run_times": {"this_property": ["r²SCAN+U single point with band energies, 5 runs (28 atoms, 120 k-points, spin-polarised): from 40 s (bands at 39 k-points) to 2.5 min (bands at 320 k-points) on 16 vCPUs (AMD EPYC), summing to 8.4 min.", "BoltzTraP2, band interpolation and Boltzmann transport (28 atoms, 16 bands, 409 irreducible k-points): 7 s on 4 vCPUs (AMD EPYC).", "Together these used 2.3 vCPU-hours."]}}